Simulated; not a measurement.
{"formula": "Pd4B", "space_group": "C2/c", "property": "plasma frequency and Fermi velocity", "method": {"name": "r²SCAN", "program": "The DFT code and BoltzTraP2 26.3.1", "known_error": "In our tests on 28 metals, its plasma frequencies missed the measured ones by 13% in the median and were mostly too high, most of all in the magnets Fe and FeSn, at 1.7 and 2.6 times the measured."}, "notes": ["BoltzTraP2 interpolated the bands from 9496 irreducible k-points. The sums over the Fermi surface are at 300 K, without spin–orbit coupling. The plasma frequency is Drude's, unscreened. All electrons are taken to have one mean free path λ, which isn't calculated. Correlations that make electrons heavier are left out."], "structure": {"cell": {"a": 5.748, "b": 11.534, "c": 4.955, "beta": 124.11}, "sites": [["Pd", "8f", 0.2435, 0.0579, 0.2509], ["Pd", "8f", 0.2463, 0.186, 0.7422], ["B", "4e", 0, 0.6786, 0.25]], "relaxed_in": "r²SCAN", "starting_structure": "a calculated one from the Alexandria database"}, "values": {"plasma_frequency_eV": 5.22, "rms_fermi_velocity_1e5_m_per_s": 7.03, "resistivity_times_mean_free_path_1e-16_ohm_m2": 13.1, "lowest_plasma_frequency_eV": 4.89, "highest_plasma_frequency_eV": 5.68, "resistivity_times_mean_free_path_along_best_axis_1e-16_ohm_m2": 11.3, "resistivity_times_mean_free_path_along_worst_axis_1e-16_ohm_m2": 14.7}, "ground_state": {"method": "r²SCAN", "program": "dft", "energy_above_hull_meV_per_atom": 0, "magnetic_order": "none"}, "notes_on_the_results": {"notes": ["The plasma frequency is 5.68 eV at 14° from c, 5.05 at 14° from the normal to the bc plane and 4.89 along b, with a root mean square of 5.22. On their own k-mesh, these sums have 0.29 states per eV and atom at the Fermi level.", "The resistivity times λ is 11.3 × 10⁻¹⁶ Ω m² at 15° from the normal to the ab plane, 13.9 at 15° from a and 14.7 along b, with a harmonic mean of 13.1."]}, "run_times": {"this_property": ["r²SCAN single point with band energies, 21 runs (10 atoms, 352 k-points): from 12 s (bands at 164 k-points) to 31 s (bands at 1,055 k-points) on 16 vCPUs (AMD EPYC), summing to 7.4 min.", "BoltzTraP2, band interpolation and Boltzmann transport, 3 runs (10 atoms, 5 bands): from 9 s (438 irreducible k-points) to 17 s (1,158 irreducible k-points) on 4 vCPUs (AMD EPYC), summing to 36 s.", "BoltzTraP2, band interpolation and Boltzmann transport, 2 runs (10 atoms, 5 bands): 30 s (3,274 irreducible k-points) and 4.2 min (9,496 irreducible k-points) on 32 vCPUs.", "Together these used 4.5 vCPU-hours."]}}